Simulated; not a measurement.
{"formula": "Sr2GaAlSe5", "space_group": "Cmc2_1", "property": "lattice thermal conductivity", "of": {"temperature_K": 600}, "method": {"name": "the phonons' Boltzmann equation with three-phonon, four-phonon and isotope scattering, and wave-like tunnelling between branches, on forces from r²SCAN+rVV10", "program": "The DFT code, phono3py 4.13 and FourPhonon 1.3, with our own scripts for the force constants", "known_error": "In our tests near 300 K, some in PBEsol, crystals that were too anharmonic for this method or had imaginary modes came out at 0.3 to 4 times the measured value."}, "notes": ["The crystal is taken as perfectly ordered, and any mixing of its elements on one kind of site, as in a solid solution, would usually lower the conductivity, and greatly if their masses differ widely.", "An element's sites are numbered in the order in which the structure lists them.", "Wavevectors q are in the reciprocal axes of the conventional cell.", "The remaining notes are on the crystal's structure and ground state.", "The gap in r²SCAN+rVV10 is typically 20 to 30% too narrow, by our tests."], "caution": "Some of these results are doubtful; see the notes after them.", "structure": {"cell": {"a": 3.889, "b": 18.713, "c": 12.404}, "sites": [["Sr", "4a", 0, 0.1156, 0], ["Sr", "4a", 0, 0.1231, 0.3794], ["Ga", "4a", 0, 0.4371, 0.2329], ["Al", "4a", 0, 0.2265, 0.6575], ["Se", "4a", 0, 0.0429, 0.6222], ["Se", "4a", 0, 0.2835, 0.0216], ["Se", "4a", 0, 0.3114, 0.2926], ["Se", "4a", 0, 0.3525, 0.687], ["Se", "4a", 0, 0.4956, 0.4007]], "relaxed_in": "r²SCAN+rVV10", "starting_structure": "a calculated one from the Alexandria database"}, "values": {"conductivity_W_per_m_K": null}, "ground_state": {"method": "r²SCAN+rVV10", "program": "dft", "energy_above_hull_meV_per_atom": 67, "magnetic_order": "none"}, "notes_on_the_results": {"notes": ["The conductivity isn't settled, since at 600 K the calculated widths of its phonons are on average 9.2% of their frequencies, and we trust this perturbation theory only up to 8%. The fitted force constants give no imaginary phonon.", "The solution itself came to 0.76 W/(m K), as a mean over directions. That and the figures below may be far off, and count as no values. In our tests, crystals that were too anharmonic mostly came out at 0.4 to 0.9 times their measured conductivities, but CuI at 4 times. The force constants were fitted to the forces in 78 randomly displaced supercells, with Born charges found by perturbation theory with r²SCAN.", "By direction, the solution came to 1.22 W/(m K) along a, 0.49 along b and 0.58 along c.", "The heat capacity is 1.63 MJ/(m³ K). In displacements as large as classical thermal motion's, the cubic forces are 27% of the harmonic ones. The strongest bonds set that figure, which says little of a loosely held atom. Over all the modes, most of which carry little heat, the phonons' widths are on average 9.2% of their frequencies. Four-phonon collisions make 18% of the scattering of those that carry the heat.", "Half of the heat is carried by phonons below 43 cm⁻¹, and nine tenths below 134, in a spectrum that reaches 357. Half is carried by free paths of over 3.9 nm, in modes that hold 1.4% of the heat capacity. Half is carried by phonons that are faster than 1.9 km/s, and half by those that live longer than 2.2 ps. These medians follow whichever modes still carry the heat, so more scattering can raise them. Those figures are of the mean over directions. In the worst one, half of the heat is carried by modes that hold 0.17% of the heat capacity, and the carriers' velocities have a median component that way of 1.5 km/s, and their lifetimes a median of 4.6 ps. In the best, those are 2.9%, 1.5 km/s and 1.4 ps.", "By frequency, in steps of 25 cm⁻¹ from zero, the shares of the heat are 26, 31, 11, 13, 7, 4, 2, 0 and 0%, with 5% above 225. By branch, counted from the lowest at each wavevector, the first 6 carry 19, 18, 17, 3, 4 and 2%, and the other 48 together 37%.", "These are the 8 modes with the largest shares of the heat on this mesh of 390 wavevectors, each with its number of equivalent wavevectors, its frequency, speed and lifetime, and their joint share: branch 3 at q = (0, 0, 1/5), ×2, 21 cm⁻¹, 3.8 km/s, 14 ps, 3.4%; branch 2 at q = (1/13, 0, 0), ×2, 16 cm⁻¹, 2.5 km/s, 19 ps, 2.5%; branch 3 at q = (1/13, 0, 0), ×2, 32 cm⁻¹, 4.6 km/s, 4.7 ps, 2.2%; branch 1 at q = (0, 0, 1/5), ×2, 12 cm⁻¹, 2.2 km/s, 29 ps, 2.2%; branch 2 at q = (1/13, 1/3, 1/5), ×8, 26 cm⁻¹, 2.4 km/s, 6.5 ps, 2.2%; branch 3 at q = (1/13, 1/3, 0), ×4, 38 cm⁻¹, 4.2 km/s, 3.4 ps, 2.1%; branch 3 at q = (0, 1/3, 1/5), ×4, 31 cm⁻¹, 3.7 km/s, 4.6 ps, 2.0%; branch 1 at q = (0, 1/3, 0), ×2, 13 cm⁻¹, 2.2 km/s, 19 ps, 1.8%. The modes nearest Γ also stand for the longer waves that the mesh misses, so their shares, and those of the lowest frequencies, depend on the mesh. The four-phonon rates are sampled at random, so the lifetime and share of a mode that is scattered mostly that way can be far off.", "It would be 16% higher without four-phonon scattering, the same with one isotope of each element, and 2% lower by relaxation times, which treat every collision as resisting the flow. Tunnelling between modes gives 39% of it, or 0.30 W/(m K), which is left out of the shares of the heat above. Our own correction for the longest sound waves, which phono3py's mesh samples poorly, gives 8% of the conductivity. In grains of 100 nm, whose walls scatter every phonon, it is 0.72 W/(m K), or 95% as much. That includes 0.30 W/(m K) of tunnelling, which was calculated again with the walls' scattering added to the modes' widths. Of the heat in those grains, tunnelling aside, half is carried below 48 cm⁻¹ and nine tenths below 143, and the lowest three branches carry 49%. With tunnelling, the conductivity within such a grain is 1.16 W/(m K) along a, 0.46 along b and 0.53 along c. Tunnelling isn't calculated again for the mean values without four-phonon scattering and with one isotope of each element, but is held at 0.30 W/(m K).", "By the fitted force constants, the lowest optical mode at Γ is 33 cm⁻¹, moving the atoms mostly along a, with 93% of its kinetic energy on Se (80% on Se3); and the lowest mode of the waves that double the cell, at q = (0, 0, 1/2), is 28 cm⁻¹, moving the atoms mostly along b, with 58% of its kinetic energy on Se (13% on Se1 and 13% on Se2), 28% on Sr (14% on Sr2 and 14% on Sr1) and 10% on Ga. Under 40 cm⁻¹ the fit can be off by tens of cm⁻¹, and can hide a weak instability. A mode can be low because its atoms are heavy, so these shares needn't show which atom is held most loosely.", "At 600 K its phonons are strongly damped. Heat then also shifts their frequencies, which is left out, and can change the value by a third or more.", "A separate calculation of its harmonic spectrum, by frozen waves, found no imaginary mode at its own wavevectors."]}, "run_times": {"this_property": ["Drawing of randomly displaced supercells: 1 s on 4 vCPUs (AMD EPYC).", "r²SCAN+rVV10 single point, 82 runs: from 13 s (54 atoms, 2×2×2 k-mesh) to 1.8 min (90 atoms, 12 k-points) on 16 vCPUs, summing to 38 min.", "r²SCAN DFPT permittivity and Born charges with their ground state (18 atoms, 40 k-points, further k-points of its own for the field's response): 92 s on 16 vCPUs (AMD EPYC).", "phono3py and FourPhonon, phonon Boltzmann transport with three-phonon scattering and randomly sampled four-phonon processes, after a fit of force constants to given forces (18 atoms, 390 three-phonon q-points): 5.6 min on 16 vCPUs (AMD EPYC).", "Together these used 12 vCPU-hours."]}}